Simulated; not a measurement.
{"formula": "CaMg2Au4Ga", "space_group": "R-3m", "property": "orbital make-up of the electronic states", "method": {"name": "r²SCAN, with Löwdin's projections of the states", "program": "our DFT code", "known_error": "In our tests on 61 crystals, our DFT code and VASP agreed within 0.05 eV on a centre and 1 point on a share nine times in ten, but another choice of orbitals often changes a share by 10 to 60% of itself, and typically moves a centre by 0.1 eV, or by 0.3 for an early metal's d and 0.7 for a metal's p."}, "notes": ["Our DFT code projects the states on free atoms' orbitals, made orthogonal by Löwdin's method, and our own script averages over energy, so counts and shares are approximate.", "A shell's centre is the mean energy of the middle 80% of its filled states, over all its element's atoms, and its marks are the means around their 10% and 90% points. Its count includes its share of the bonds, so a formally empty shell has one too.", "Energies are from the Fermi level, and states are counted down to −12 eV, or −17 for Ga 4s and Ga 4p. A shell may have gaps between its marks, so its centre is a mean and needn't be a level. Weight in a distant band can pull a mark far out, and the centre too.", "Densities of states are of both spins, and are converged to about 5%, except beside narrow peaks and in dips. Those at the Fermi level are averaged over about 0.1 eV, so beside a steep edge they take in its tail.", "The empty d shell of Ca is projected on for the shares, and not for the counts.", "The d shell of Ca is wide enough to take in part of the neighbours' states, so its weight at the Fermi level can be too high.", "These states are calculated without spin–orbit coupling, which would split Au 5d."], "caution": "Some of these results are doubtful; see the notes after them.", "structure": {"cell": {"a": 4.587, "c": 25.608}, "sites": [["Ca", "3a", 0, 0, 0], ["Mg", "6c", 0, 0, 0.2412], ["Au", "6c", 0, 0, 0.1281], ["Au", "6c", 0, 0, 0.3967], ["Ga", "3b", 0, 0, 0.5]], "relaxed_in": "r²SCAN", "starting_structure": "a calculated one from the Alexandria database"}, "values": {"filled_shells": {"Au 5d": {"electrons_per_atom": 9.8, "centre_eV": -5.01, "lower_mark_eV": -6.1, "upper_mark_eV": -3.8}, "Ga 4s": {"electrons_per_atom": 1.5, "centre_eV": -6.54, "lower_mark_eV": -9.6, "upper_mark_eV": -1.3}, "Ga 4p": {"electrons_per_atom": 2.8, "centre_eV": -4.1, "lower_mark_eV": -7.2, "upper_mark_eV": -0.5}}, "states_at_the_fermi_level_per_eV_per_atom": 0.33, "mean_states_per_eV_per_atom_in_ranges_from_the_fermi_level": {"−1.5 to 0 eV": 0.29, "−0.3 to 0 eV": 0.32, "0 to 0.3 eV": 0.32, "0 to 1.5 eV": 0.36}, "shares_at_the_fermi_level_percent": {"Ga 4p": 20, "Ca 3d": 17, "Au 5d": 10, "Ga 4s": 4, "the rest": 50}, "states_at_the_fermi_level_per_eV_per_atom_of_its_element": {"Ca 3d": 0.45, "Au 5d": 0.062, "Ga 4s": 0.094, "Ga 4p": 0.52}}, "ground_state": {"method": "r²SCAN", "program": "our DFT code", "energy_above_hull_meV_per_atom": 115, "magnetic_order": "none"}, "notes_on_the_results": {"notes": ["Within 1.5 eV of the Fermi level the density of states, per eV and atom and averaged over about 0.1 eV, is highest (0.47) at the upper end of that range. Within 1.5 eV of the Fermi level it is lowest (0.24) at −1.00 eV.", "The rest of the states lies in shells that aren't named, such as most elements' outer s, or in no orbital, as between the atoms. At the Fermi level it is so large that the named shells are a poor description. Most metals' empty p shells aren't projected on, so their neighbours' counts and shares take in part of that weight."]}, "run_times": {"this_property": ["Our DFT code, r²SCAN single point with density of states, 2 runs (8 atoms, 9×9×9 k-mesh, 17×17×17 k-mesh for the density of states): 23 to 39 s each on 16 vCPUs.", "Of these, the runs added for the analysis of the shells (methods run: r²SCAN) used 6.1 vCPU-minutes.", "Of these, the runs added for the analysis of the Fermi level (methods run: r²SCAN) used 10 vCPU-minutes.", "A calculation may also rest on runs that weren't added for it."]}}